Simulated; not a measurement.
{"defect": "a dangling bond on O, backed by one Ge", "passivant": "H", "place": "5.3 Å into the amorphous GeO₂ from interface 2, Ge(111) under GeO₂", "stack": "GeO₂ on Ge(111)", "series": ["H on the dangling bonds in a stack of GeO₂ on Ge(111)"], "model": "The clean cell has 187 atoms and is 12.0 × 10.6 Å in the plane. It repeats 16 Å of Ge and 12 Å of amorphous GeO₂, with no vacuum. In the plane the Ge has r²SCAN's lattice constant (a = 5.677 Å). The film is one small, fully bonded network of about 3.7 g/cm³, which stands in for the glass. The channel's atoms with one, two and three bonds to O number 7, 0 and 1 at interface 1, and 7, 0 and 1 at interface 2. The cell is one of 48 networks that were annealed by switching bonds under a model of springs, with four H atoms on chosen sorts of site. The learned potential PET-MAD relaxed the lowest, and r²SCAN chose among eight for a low energy, a clean gap, a small field in the channel and a usual density. The cell was aged until 47 anneals and pushes with PET-MAD proposed nothing that r²SCAN put 0.01 eV lower. r²SCAN then relaxed its atoms and its period. A real interface has many local structures, and this is only one.", "method": "Plane-wave PAW DFT in our DFT code, with waves that fade out about a cutoff of 510 eV and end at 561, the one k-point (¼, ¼, ¼) and 0.01 eV of Gaussian smearing. The meta-GGA r²SCAN and the screened hybrid HSE06 each relaxed all the atoms, at a fixed lattice. The learned potential PET-MAD, which knows no charge, relaxed 19 starts of the bare defect and 13 with the passivant, and proposed their forms. Rough neutral single points, and then the relaxed states' orbitals, suggested which charges could be stable with the Fermi level between about -1.6 and 1.8 eV on HSE06's scale below. No charge past ±4 was tried, nor past ±2 in a cell that differs from the clean one only by an O atom or an added H. r²SCAN relaxed the likeliest forms, and any that were built by rule, with the charge 0 or −1 when bare and 0 with the passivant. In each charge that the passivated one held, it also relaxed any new form among the lowest two that another learned potential found from those forms and 32 or more distortions. HSE06 relaxed the lowest of them, and further starts. Each charge's lowest state was then solved again with a free spin and a search for lower electronic states. A charge counts only if it stays at the defect, and its periodic images are removed by this study's own solution of Komsa and Pasquarello's model for layered dielectrics. The single points are only of the charges that HSE06 holds. So small a cell can't show a shallow level. A layer's band edges are calculated apart, in the same functional on a k-mesh, and lined up by the potential at its inner atoms. They are the bulk material's, and lack a thin layer's confinement, though a monolayer's are those of the lone sheet. A crystal's have r²SCAN's shift from spin–orbit coupling, which nothing else has, and a glass's lie in the tails of its bands. No energy has vibrations or temperature.", "known_errors": "Against 10 measured activation energies of H₂'s reaction with dangling bonds and of the H's loss, with zero-point terms, HSE06 was 0.35 eV off on average (16% of their size). That missed our marks, but beat predicting no change between like cases. The others' mean misses were: HISS 0.36 eV (17%), r²SCAN 0.39 eV (18%). At the Si and Ge of a channel, its barriers counted from H₂ in the gas were on average 0.33 eV too low (21%), and its energies to free an H atom 0.48 eV too high (18%). Some of the measured barriers count from H₂ dissolved in the oxide, which could move that first error by 0.1 eV (6%) either way. Those are all in Si, SiGe, SiC or SiO₂, and no other material's, passivant's or step's energy was checked. r²SCAN's anharmonic X–H stretches were on average 2.6% from 12 measured ones, some of them on free surfaces. That failed our check, as it did no better between like cases than predicting no change. Against 10 measured levels of dangling bonds at Si and SiC under SiO₂, HSE06 was 0.58 eV off on average (28% of the gap). That failed our check, as it did no better between like cases than predicting no change. On Si its +1/0 levels were on average 0.31 eV too low (28%), and its 0/−1 levels 0.13 eV too high (12%). On SiC those of a C adatom over a second-layer C, which may not be the measured centre, were 2.01 eV too high (62%). Against 46 measured levels of main-group defects in bulk crystals, placed in the middle of such stacks' channels, HSE06 gave a value for 43, and was 0.13 eV off on average (7% of the gap). That missed our marks, but beat predicting no change between like cases. Against 24 measured levels of transition metals placed likewise, HSE06 was 0.18 eV off on average (13% of the gap). That passed our check. Against 9 measured levels in insulators, which are less surely assigned, HSE06 gave a value for 7, and was 0.54 eV off on average (8% of the insulator's calculated gap), mostly too low. That missed our marks, but beat predicting no change between like cases. Against 36 measured valence offsets at insulators, HSE06 was 0.73 eV off on average (36% of their size), mostly too low. That missed our marks, but beat predicting no change between like cases. HSE06's isotropic hyperfine couplings were a median of 22% from 9 measured ones. That missed our marks, but beat predicting no change between like cases. This stack's HSE06 barrier for holes from Ge into amorphous GeO₂, as a mean over its interfaces, is 0.59 eV (15%) under the median of 3 laboratories' measurements, which span 0.9 eV. A 4×4 k-mesh moved r²SCAN's formation energies of seven defects by up to 0.03 eV (about 1%) in a stack on Si that is 12 Å wide, and a Si vacancy's by 0.18 eV (about 5%) in one of 11 Å. The search for forms had one round unless the method says two, and it can miss a lower one, above all in a glass. After one round, a harder search put some charge over 0.1 eV lower in r²SCAN in 18 of 70 random defects, by 0.55 eV on average (19% of those formation energies) and up to 1.3. After two, a third round did so in 8 of 50 others, by 0.47 eV on average (23% of those formation energies) and up to 1.0. A state with fewer than two unpaired electrons had our DFT code's light search for lower electronic states, and its standard one lowered none of 180 such states. In 139 defects, VASP's r²SCAN levels on the same structures differed by 0.02 eV on average (0.8% of the first layer's HSE06 gap). In 73 cases drawn at random, a wider search from another seed found a passivated form over 0.1 eV lower in r²SCAN for 21, by up to 3.44 eV (74% of its binding energy). In 69 cases, VASP's r²SCAN binding energy on the same structures differed by 0.03 eV on average (0.5%).", "notes": ["The passivated site is the clean stack's own, which was built round this H.", "In each charge the search preferred forms in which the passivant stays as a cap on that atom. One with other bonds can be lower.", "The lone interstitial: In HSE06's charge +1 it brings the new bond O126–H188.", "Bare: The defect may have further levels in its own layer's wider gap, since a charge whose orbital lies in the bands of Ge can't be kept on it here.", "Bare: At a level outside the gap of Ge, one of the two charges would in time give its carrier to those bands. It stays at the defect here, since this thin cell's gap is wider or its own atoms hold it.", "With the passivant: No other charge was run, as no form had an orbital at the defect that could take one in that range. This cell can't show a shallow level.", "With the passivant: The defect may have further levels in its own layer's wider gap, since a charge whose orbital lies in the bands of Ge can't be kept on it here."], "conventions": "Edges, levels and orbitals count from each functional's own valence edge of Ge, where that layer comes nearest to the bare defect, though a lone interstitial inside that layer counts from the edge at its own place. A built-in field makes that edge vary with depth, which moves any energy that changes the charge. A binding energy is what it takes to remove the passivant, and a reaction energy is negative where passivation gives energy off. An energy at an edge or at mid-gap has the Fermi level there in Ge, and each defect in its lowest held charge. Atoms keep their numbers in the clean stack, added ones follow those, and z runs across the layers. Each near atom is at its periodic image nearest the defect, so a bond may cross the cell's edge. An IAO charge is an atom's charge in our DFT code's intrinsic atomic orbitals.", "band_edges_eV": {"HSE06": {"Ge": {"valence": 0.0, "conduction": 0.67}, "amorphous GeO₂": {"valence": -3.37, "conduction": 1.82}}, "HISS": {"Ge": {"valence": 0.0, "conduction": 0.93}, "amorphous GeO₂": {"valence": -3.87, "conduction": 2.41}}, "TASK": {"Ge": {"valence": 0.0, "conduction": 0.73}, "amorphous GeO₂": {"valence": -2.95, "conduction": 2.28}}, "r²SCAN": {"Ge": {"valence": 0.0, "conduction": 0.26}, "amorphous GeO₂": {"valence": -2.7, "conduction": 1.24}}, "G₀W₀ from HSE06, in the bulk crystal, on HSE06's scale, with no like correction to the defect's levels": {"known_error": "G₀W₀'s edges aren't shown to be better than the hybrids'.", "Ge": {"valence": -0.51, "conduction": 0.27}}}, "binding_energy_eV": {"against a free H atom": {"with both in charge 0": {"HSE06": 5.41, "HISS": 5.45}, "at the valence edge": {"HSE06": 4.8, "HISS": 5.2, "r²SCAN": 4.46}, "at mid-gap": {"HSE06": 4.47, "HISS": 4.73, "r²SCAN": 4.32}, "at the conduction edge": {"HSE06": 4.14, "HISS": 4.27, "r²SCAN": 4.19}}, "against interstitial H, as found at one place 4.7 Å into the amorphous GeO₂": {"at the valence edge, where HSE06 gives that the charge +1": {"HSE06": 2.2, "r²SCAN": 2.05}, "at mid-gap, where HSE06 gives that the charge +1": {"HSE06": 2.2, "r²SCAN": 2.05}, "at the conduction edge, where HSE06 gives that the charge +1": {"HSE06": 2.2, "r²SCAN": 2.05}}}, "reaction_energy_at_mid-gap_eV": {"exchanging atoms with H₂ molecules": {"HSE06": -2.21, "HISS": -2.47, "r²SCAN": -1.99}}, "effect on the gap of Ge": {"bare, it has the charge −1 across the gap, as a fixed charge or an ionised acceptor; with the passivant, it is neutral across the gap": ["HSE06", "HISS", "r²SCAN"]}, "lowest_held_charges_as_the_Fermi_level_rises_through_that_gap": {"bare": {"HSE06": ["−1"], "HISS": ["−1"], "TASK": ["−1"], "r²SCAN": ["−1"]}, "passivated": {"HSE06": ["0"], "HISS": ["0"], "r²SCAN": ["0"]}}, "charge_transition_levels_eV": {"bare": {"0/−1": {"HSE06": -0.6, "HISS": -0.25, "TASK": -0.61}}, "passivated": "No deep level was found."}, "agreement_of_the_functionals": {"spread_of_the_binding_energy_at_mid-gap": "0.41 eV, or 9% of HSE06's binding energy", "all_give_the_reaction_with_the_elements_one_sign": true, "all_give_one_effect_on_the_gap": true}, "bare_at_mid-gap_in_HSE06": [{"charge": "−1", "net_spin_moment_mu_B": 0, "atoms": [{"atom": "O95", "bonds_angstrom": {"Ge109": 1.741, "Ge107": 1.827}, "bond_angles_degrees": [92.8], "iao_charge": -0.86, "iao_charge_in_the_clean_stack": -0.8}], "new_bonds_angstrom": {"O95–Ge107": 1.83}, "largest_move_of_a_host_atom_angstrom": {"within 5 Å": 1.17, "beyond": 0.42}, "localised_orbitals": [{"eV": -2.57, "spin": "both", "filling": 1.0, "share_on_the_near_atoms": 0.65, "largest_shares": {"O95": 0.3, "O176": 0.14, "O136": 0.08}}, {"eV": -2.49, "spin": "both", "filling": 1.0, "share_on_the_near_atoms": 0.5, "largest_shares": {"O95": 0.22, "O176": 0.1, "O137": 0.04, "O184": 0.04}}, {"eV": -1.87, "spin": "both", "filling": 1.0, "share_on_the_near_atoms": 0.6, "largest_shares": {"O137": 0.3, "O95": 0.22}}], "included_correction_for_periodic_images_eV": 0.11}], "passivated_in_HSE06": [{"charge": "0", "net_spin_moment_mu_B": 0, "atoms": [{"atom": "O95", "bonds_angstrom": {"H96": 0.965, "Ge109": 1.734}, "bond_angles_degrees": [110.9], "iao_charge": -0.8, "iao_charge_in_the_clean_stack": -0.8}, {"atom": "H96", "bonds_angstrom": {"O95": 0.965}, "iao_charge": 0.41, "iao_charge_in_the_clean_stack": 0.41}], "distances_across_the_defect_angstrom": {"O95–H96": 0.97}, "largest_move_of_a_host_atom_angstrom": {"within 5 Å": 0.01, "beyond": 0.0}, "included_correction_for_periodic_images_eV": 0.0, "near_atoms_angstrom": {"H96": [0.08, 0.14, 0.46], "O95": [-0.08, -0.14, -0.46], "Ge109": [1.4, -0.27, -1.34], "O176": [1.49, -0.11, 1.9], "O144": [-2.52, -0.68, 1.3], "O177": [1.97, 1.33, -1.73], "O137": [2.72, -1.01, -0.47], "Ge107": [2.67, -1.2, 1.24], "O139": [-2.46, -1.42, -1.51], "O184": [1.17, -1.34, -2.68], "O164": [-1.23, -2.95, 0.6], "Ge97": [-2.59, -1.98, 0.13], "Ge101": [1.63, 0.92, 3.31], "O138": [2.27, -2.86, 1.49], "O163": [1.48, 2.54, 2.7], "O179": [0.75, -3.87, -1.21], "Ge119": [0.88, -3.05, -2.76], "O125": [0.22, 0.45, 4.21], "O140": [0.12, 0.62, -4.44]}}], "hydrogen's_vibrations_in_r²SCAN": {"charge": "0", "stretches_with_only_that_bond's_atoms_moving_per_cm": [{"bond": "O95–H96", "length_angstrom": 0.969, "with_H": {"harmonic": 3702, "anharmonic_fundamental": 3517}, "with_D": {"harmonic": 2695, "anharmonic_fundamental": 2596}}], "harmonic_modes_of_its_H_with_all_other_atoms_held_per_cm": [429, 966, 3600], "their_zero_point_energy_eV": {"H": 0.31, "D": 0.219}}, "higher_forms_with_the_passivant": {"charge 0": {"r²SCAN": [{"eV_higher": 0.09, "net_spin_moment_mu_B": 0}]}}, "run_times": ["r²SCAN relaxation in our DFT code, 43 runs (186 to 188 atoms): 68 to 1,397 s each on 16 vCPUs (AMD EPYC, AMD EPYC 9755, Intel Xeon, Intel Xeon 6975P-C, Intel Xeon Platinum 8488C).", "search of the defect's forms with the learned potential PET-MAD, 4 runs (186 to 188 atoms): 161 to 308 s each on 16 vCPUs (AMD EPYC, Intel Xeon).", "r²SCAN single point with a search for lower states in our DFT code, 6 runs (186 to 188 atoms): 158 to 767 s each on 16 vCPUs (AMD EPYC, Intel Xeon).", "r²SCAN rough single points on the proposed forms in our DFT code, 7 runs (186 to 188 atoms): 133 to 237 s each on 16 vCPUs (AMD EPYC, AMD EPYC 9755, Intel Xeon, Intel Xeon 6975P-C).", "HSE06 relaxation in our DFT code, 6 runs (186 to 188 atoms): 443 to 2,179 s each on 16 vCPUs (AMD EPYC, Intel Xeon).", "HSE06 single point with a search for lower states in our DFT code (187 atoms): 43 s on one H100.", "HSE06 relaxation in our DFT code, 2 runs (186 to 188 atoms): 415 to 720 s each on 32 vCPUs (AMD EPYC).", "HSE06 single point with a search for lower states in our DFT code, 6 runs (186 to 188 atoms): 793 to 1,722 s each on 32 vCPUs (AMD EPYC, AMD EPYC 9755, Intel Xeon).", "HISS single point with a search for lower states in our DFT code, 3 runs (186 to 187 atoms): 894 to 1,393 s each on 32 vCPUs (AMD EPYC).", "HISS single point with a search for lower states in our DFT code (187 atoms): 71 s on one H200.", "TASK single point with a search for lower states in our DFT code, 3 runs (186 to 187 atoms): 157 to 378 s each on 16 vCPUs (AMD EPYC).", "relaxations with a learned potential, and not DFT, 7 runs (187 to 188 atoms): 4 to 16 s each on one shared H100.", "r²SCAN displacements of hydrogen in our DFT code (187 atoms): 664 s on 16 vCPUs (AMD EPYC)."]}